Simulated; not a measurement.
{"formula": "La2BrCl5", "space_group": "Pm", "property": "effective masses", "method": {"name": "r²SCAN+rVV10 without spin–orbit coupling or phonons, as the bare bands' conductivity masses, averaged over each edge's carriers at 300 K", "program": "The DFT code and BoltzTraP2 26.3.1"}, "notes": ["A carrier's mass is the harmonic mean over directions.", "The distance to the next band is the least at one k-point, among the states within 0.1 eV of the edge.", "A density-of-states mass gives the effective density of states at 300 K, and can lie under the conductivity mass where a band isn't parabolic.", "Coordinates of k are in the reciprocal axes of the conventional cell.", "The remaining notes are on the crystal's structure and ground state.", "The gap of a halide in r²SCAN+rVV10 is typically 25 to 35% too narrow, by our tests."], "caution": "Some of these results are doubtful; see the notes after them.", "structure": {"cell": {"a": 7.415, "b": 4.389, "c": 7.565, "beta": 118.48}, "sites": [["La", "1a", 0, 0, 0], ["La", "1b", 0.3357, 0.5, 0.6666], ["Br", "1a", 0.3943, 0, 0.4123], ["Cl", "1a", 0.0578, 0, 0.6336], ["Cl", "1a", 0.5786, 0, 0.9424], ["Cl", "1b", 0.2752, 0.5, 0.0204], ["Cl", "1b", 0.7634, 0.5, 0.7332], ["Cl", "1b", 0.9733, 0.5, 0.2505]], "relaxed_in": "r²SCAN+rVV10", "starting_structure": "a calculated one from the Open Quantum Materials Database"}, "values": {"electron_mass_mₑ": 39, "electron_masses_by_direction_mₑ": {"at 2° from [101]": 34, "at 3° from [10−1]": 41, "along b": 45}, "electron_density_of_states_mass_mₑ": 27, "effective_density_of_conduction_states_at_300_K_per_cm3": 3.5e+21, "conduction_bottom_at": "zone-boundary point k = (0, 0.5, 0)", "distance_to_the_next_conduction_band_eV": 0.0, "hole_mass_mₑ": 2.5, "hole_masses_by_direction_mₑ": {"at 3° from [101]": 1.8, "along b": 1.9, "at 4° from [10−1]": 12}, "hole_density_of_states_mass_mₑ": 4.3, "effective_density_of_valence_states_at_300_K_per_cm3": 2.3e+20, "valence_top_at": "Γ", "distance_to_the_next_valence_band_eV": 0.03}, "ground_state": {"method": "r²SCAN+rVV10", "program": "dft", "energy_above_hull_meV_per_atom": 4, "magnetic_order": "none"}, "notes_on_the_results": {"notes": ["HSE06 puts the conduction bottom at Γ, so the electrons' masses may differ from these."], "on_the_method": {"known_error": "We have no test on bands as narrow as its electrons', whose masses depend strongly on the functional, and whose real carriers often hop as small polarons, while in our tests the holes' masses of nine semiconductors were 13% off HSE06's."}}, "run_times": {"this_property": ["r²SCAN+rVV10 single point with band energies, 5 runs (8 atoms, 48 k-points): from 8 s (bands at 78 k-points) to 19 s (bands at 320 k-points) on 16 vCPUs (Intel Xeon), summing to 64 s.", "BoltzTraP2, band interpolation and Boltzmann transport (8 atoms, 16 bands, 605 irreducible k-points): 10 s on 4 vCPUs (AMD EPYC).", "Together these used 18 vCPU-minutes."]}}